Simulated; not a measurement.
{"formula": "KNa2ZrF8", "space_group": "P2/m", "property": "magnetic ground state among collinear orders", "method": {"name": "r²SCAN", "program": "dft", "known_error": "On insulators without a U in our tests, it told rightly whether a magnet has a net moment or is an antiferromagnet in 124 of 135, missed measured ordered moments by 0.4 μB on average, and gave an order to 9 of 22 that really have none. Its competing phases and elements may have used any of our builds. Put on one zero, their energies agreed within 0.13 meV per atom in nine of ten, but about one magnetic run in fifty ended in another state."}, "notes": ["The moments are spins alone, and a site's is that within a sphere whose radius is about 0.4 of its atom's shortest bond.", "A label such as F1 counts that element's sites, in the structure's order.", "Where the moments lie on non-metals, the gap in r²SCAN can be far narrower than a hybrid functional's."], "caution": "Some of these results are doubtful; see the notes after them.", "structure": {"cell": {"a": 4.72, "b": 7.487, "c": 5.26, "beta": 90.2}, "sites": [["K", "1a", 0, 0, 0], ["Na", "2l", 0.5, 0.2685, 0.5], ["Zr", "1b", 0, 0.5, 0], ["F", "2m", 0.209, 0, 0.5315], ["F", "2n", 0.2483, 0.5, 0.6875], ["F", "4o", 0.2356, 0.3022, 0.1513]], "relaxed_in": "r²SCAN", "starting_structure": "a calculated one from the Alexandria database"}, "values": {"magnetic_order": "antiferromagnetic", "kind_of_order_is_decided_in_this_method": true, "net_moment_μB_per_formula_unit": 0.0, "site_moments_μB": {"F1": [0.47, -0.47]}, "list_of_orders": [{"order": "the ground state's order (spins opposed in none of the F1–F1 pairs at 2.00 Å, all at 2.77 Å, all at 5.26 Å and 2/3 at 7.48 Å)", "energy_meV_per_magnetic_atom": -8.0}, {"order": "spins opposed in none of the F1–F1 pairs at 2.00 Å, all at 2.77 Å, all at 5.26 Å and none at 7.48 Å", "energy_meV_per_magnetic_atom": -8.0}, {"order": "spins opposed in none of the F1–F1 pairs at 2.00 Å, all at 2.77 Å, none at 5.26 Å and none at 7.48 Å", "energy_meV_per_magnetic_atom": -8.0}, {"order": "spins opposed in none of the F1–F1 pairs at 2.00 Å, all at 2.77 Å, none at 5.26 Å and 2/3 at 7.48 Å", "energy_meV_per_magnetic_atom": -8.0}, {"order": "parallel spins", "energy_meV_per_magnetic_atom": 0}, {"order": "spins opposed in all of the F1–F1 pairs at 2.00 Å, none at 2.77 Å, all at 5.26 Å and all at 7.48 Å (0.2 μB on F)", "energy_meV_per_magnetic_atom": 219}]}, "ground_state": {"method": "r²SCAN", "program": "dft", "energy_above_hull_meV_per_atom": 60}, "notes_on_the_results": {"notes": ["By their coarse meshes of k-points, the list's energies can be several meV off.", "Started from a learned potential's guess instead, DFT relaxes the crystal into another form, with space group P2/m and 15.97 Å³ per atom, which is 12 meV per atom lower, and which the energy above the hull doesn't count. That form is antiferromagnetic, with moments of up to 0.48 μB within atomic spheres.", "Spins are parallel out to 2.00 Å, and opposed in all of the F1–F1 pairs at 2.77 Å. The spins form (111) layers 1.6 Å apart, two up and two down.", "This is the lowest state found from 19 collinear starts. The list's distances and energies, per magnetic atom, are from rougher runs with fewer k-points, on the structure relaxed from parallel spins. With the full k-points, and relaxed only where that promised a gain, this state lies 8.0 meV per magnetic atom below parallel spins. Relaxing this order promised next to no gain, so its structure is the one to which the parallel start relaxed. The list leaves out further states, from −4.1 up. The atoms that count as magnetic here are 1/4 of the F."]}}